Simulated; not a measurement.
{"material": "amorphous SiTiO₄ on 3C-SiC", "family": "amorphous insulators on silicon, germanium and other cubic channels", "design": {"channel": "3C-SiC", "host": "Si", "guest": "Ti", "share": 0.5, "nitrogen": 0}, "what": "band alignment of amorphous SiTiO₄ and 3C-SiC(001), as the mean of 10 stacks", "method": "A stack is periodic, with two abrupt interfaces on 3C-SiC(001), and has no native oxide, interlayer, hydrogen or fixed charge. Both of the channel's faces end in Si. The insulator has just enough extra anions to take the electrons of the faces' cut bonds. The insulator was melted and quenched between the faces by the learned potential PET-MAD, with every mass set to 25 u, under restraints that keep the channel whole, its back bonds free of anions, the anions apart and the film unpolarised. Then r²SCAN relaxed it for up to about eight steps at one k-point, with the channel's inner planes held, and lined up the two sides by the potentials at their atoms. The insulator's edges are medians over 6 cells of the glass alone, which PET-MAD quenched and r²SCAN relaxed. They are from PBE0 with 1/ε∞ of exact exchange, in one snapshot of PET-MAD's zero-point and 300 K vibrations. The channel's edges are HSE06's at r²SCAN's lattice, with the valence edge raised as spin–orbit coupling raises r²SCAN's. The code is our DFT code, but for the channel's lattice and spin–orbit shift and the glass's ε∞, which are VASP's. The optical permittivity is from r²SCAN in VASP.", "check_against_measurements": {"summary": "This method failed its check, against internal photoemission from one group on 12 channels and photoemission from seven groups on silicon. Between channels, a change in the insulator's conduction edge over the channel's valence edge was 0.68 eV off (root mean square), where 0.5 was allowed and predicting no change gives 0.70. A change of insulator was 0.69 eV off for electrons, against 0.64, and 0.87 for holes, against 0.92. Without silica, both were about twice as far off as predicting no change. Against internal photoemission, the conduction edges of insulators other than silica lay 0.5 eV too low on silicon, on average, and 0.5 eV too high on germanium. Barriers for holes were 0.7 eV too high on average, and Al₂O₃'s and HfO₂'s on silicon 0.9 to 2.3 eV too high. Nine of the alloy channels weren't compared, SiGe among them. The channel's gap, which the barrier for electrons subtracts, is unchecked, as are the density, the permittivity and the bonds.", "properties": {}}, "caveats": ["The potential feels no long-range field, and it sets where the ions near the interface end up, and so the interface's dipole. Melting eight pairs again in r²SCAN moved their mean barriers by up to 0.7 eV, and the standard errors leave that out.", "A stack has a gap if r²SCAN gives it over 0.3 eV at its one k-point. The others are averaged in, and the mean is unsound if they are the majority.", "By our own rule, a cell is partly crystallised if its cations' strongest Bragg peak is over half a perfect crystal's. Glassy ones have 0.15 to 0.4 of it, and some lie between.", "The hybrid's gaps of these glasses can miss those of real films by about 2 eV either way. Silica's is 9.9 eV against a measured 8.9 (Afanas'ev and Stesmans, 2000)."], "against_photoemission": "This very pair wasn't compared. In the check's SiO₂ on 3C-SiC, the insulator's conduction edge over the channel's valence edge is within 0.1 eV of one group's measured value, and the barrier for holes is 1.09 eV above what follows from that group's gap of the insulator. This design may miss by another amount.", "percent_of_stacks_with_a_gap": 100.0, "channel_gap_ev": 2.221, "values": {"electron_barrier_ev": 1.891, "hole_barrier_ev": 2.466, "insulator_gap_ev": 6.579, "density_g_cm3": 2.429, "optical_permittivity": 2.849}, "standard_errors_of_sampling": {"electron_barrier_ev": 0.135, "hole_barrier_ev": 0.138, "insulator_gap_ev": 0.156, "density_g_cm3": 0.047, "optical_permittivity": 0.031}, "standard_deviation_between_stacks_ev": 0.348, "with_the_glass_edges_from": {"r2scan": {"electron_barrier_ev": 0.755, "hole_barrier_ev": 0.942}, "hse06": {"electron_barrier_ev": 1.286, "hole_barrier_ev": 1.687}, "dielectric_dependent_pbe0_at_rest": {"electron_barrier_ev": 2.015, "hole_barrier_ev": 2.737}}, "partly_crystallised_but_counted_with_the_rest": {"stacks": "0 of 10", "cells_of_the_glass": "0 of 6"}, "definitions": "The barrier for holes is the channel's valence edge less the insulator's, and that for electrons is the insulator's conduction edge less the channel's. By our own rule, the glass's valence edge passes over one filled level for every 20 anions, which in oxides usually puts it 0.2 to 0.7 eV under the highest, and with nitrogen can put it further. Its conduction edge passes over up to as many empty levels that are spread over fewer than ten atoms.", "run_times": ["r²SCAN and HSE06 on the channel's crystal in our DFT code (8 atoms): 9 s on 16 vCPUs (AMD EPYC).", "melt, quench and vibrations of the glass with PET-MAD, 6 runs (108 atoms): 1,523 to 1,794 s each on 4 vCPUs (AMD EPYC).", "r²SCAN relaxation of the glass in our DFT code, 6 runs (108 atoms): 120 to 545 s each on 16 vCPUs (AMD EPYC, Intel Xeon).", "levels of the glass in our DFT code, once with HSE06 and twice with dielectric-dependent PBE0, 6 runs (108 atoms): 301 to 599 s each on 16 vCPUs (AMD EPYC, Intel Xeon).", "melt and quench of the insulator on the channel with PET-MAD, 10 runs (240 atoms): 1,081 to 1,509 s each on 16 vCPUs (AMD EPYC).", "r²SCAN relaxation of the stack in our DFT code, 10 runs (240 atoms): 93 to 221 s each on 16 vCPUs (AMD EPYC, Intel Xeon)."]}